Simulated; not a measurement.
{"formula": "Pd12Sn3Ge", "space_group": "P4/mmm", "property": "Bader charges", "method": {"name": "r²SCAN, with Bader's analysis of the density", "program": "our DFT code", "known_error": "In our tests on over 100 crystals, our DFT code's and VASP's mean charges of an element differed by 0.01 e in the median, and by about 0.3 e at most, in perchlorates, where our DFT code's match a calculation with all the electrons."}, "notes": ["Sites are numbered by element in the order of the structure's list, and are given only where an element's atoms differ by 0.05 e or more.", "A Bader charge is not an oxidation state: in a salt it's usually smaller, and in an alloy it also counts how the atoms share the space.", "Our own script averages the atoms' charges, and gives any maximum of the density on a bond between two like atoms of a non-metal or metalloid to those atoms.", "Electrons between the atoms, as in an electride, count as an atom's unless the density has a maximum there.", "The values leave out spin–orbit coupling."], "values": {"mean_charges_e": {"Pd": -0.26, "Sn": 0.88, "Ge": 0.48}, "charges_of_unlike_sites_e": {"Pd1": -0.3, "Pd2": -0.15, "Pd3": -0.3, "Pd4": -0.29, "Pd5": -0.23}, "mean_basin_volumes_Å3": {"Pd": 15.9, "Sn": 15.4, "Ge": 13.8}}, "structure": {"cell": {"a": 3.98, "c": 15.867}, "sites": [["Pd", "1a", 0, 0, 0], ["Pd", "1b", 0, 0, 0.5], ["Pd", "2g", 0, 0, 0.254], ["Pd", "4i", 0, 0.5, 0.1268], ["Pd", "4i", 0, 0.5, 0.381], ["Sn", "1c", 0.5, 0.5, 0], ["Sn", "2h", 0.5, 0.5, 0.2535], ["Ge", "1d", 0.5, 0.5, 0.5]], "relaxed_in": "r²SCAN", "starting_structure": "a calculated one from the Alexandria database"}, "ground_state": {"method": "r²SCAN", "program": "our DFT code", "energy_above_hull_meV_per_atom": 25, "magnetic_order": "none"}, "run_times": {"this_property": ["Our DFT code, r²SCAN single point with Bader charges (16 atoms, 864 k-points): 14 s on 16 vCPUs (AMD EPYC)."]}}